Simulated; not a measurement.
{"formula": "RbTlCdF4", "space_group": "I4mm", "property": "refractive index and optical absorption", "method": {"name": "r²SCAN by independent particles, moved to HSE06's gap, without excitons, local fields, phonons or spin–orbit coupling", "program": "dft", "known_error": "In our tests on 54 crystals with direct gaps over 1.2 eV, it missed the refractive index measured below the gap by 3% on average, while Abbe numbers were about a quarter too high, and absorption near the edge was often only half the measured."}, "notes": ["If p, d or f levels of Tl form a band edge, spin–orbit coupling mixes them, which can shrink the spread between polarisations.", "The onsets rest on HSE06's gap, which is too narrow in such halides, and leave out excitons, which lower a real edge and so take back part of that error. In our tests on five, that gap lay from 1.5 eV under the measured edge of absorption to 0.3 above it.", "In our tests on five halides of Tl or Pb, HSE06's gap with the coupling was 0.4 to 1.0 eV narrower than the measured one.", "Coordinates of k are in the reciprocal axes of the conventional cell.", "The remaining notes are on the crystal's structure and ground state.", "Without spin–orbit coupling, the gap in r²SCAN of a halide of Tl or Pb is typically about 10% too narrow."], "caution": "Some of these results are doubtful; see the notes after them.", "values": {"refractive_index_at_long_wavelengths": 1.65, "electronic_permittivity": 2.71, "refractive_index_at_589_nm": 1.67, "refractive_index_at_589_nm_by_polarisation": {"across c": 1.67, "along c": 1.68}, "birefringence_at_long_wavelengths": 0.01, "birefringence_at_589_nm": 0.009, "abbe_number": 37, "onset_of_direct_absorption_at_1_per_μm_eV": 5.39, "onset_above_band_gap_eV": 0.12, "onset_of_direct_absorption_at_10_per_μm_eV": 5.41, "direct_absorption_at_589_nm_per_μm": 0, "efficiency_of_an_ideal_solar_cell_0.5_μm_thick_by_direct_absorption_percent": 0.0}, "structure": {"cell": {"a": 4.401, "c": 13.79}, "sites": [["Rb", "2a", 0, 0, 0], ["Tl", "2a", 0, 0, 0.294], ["Cd", "2a", 0, 0, 0.645], ["F", "2a", 0, 0, 0.4823], ["F", "2a", 0, 0, 0.8048], ["F", "4b", 0, 0.5, 0.1418]], "relaxed_in": "r²SCAN", "starting_structure": "a calculated one from the Alexandria database"}, "ground_state": {"method": "r²SCAN", "program": "dft", "energy_above_hull_meV_per_atom": 29, "magnetic_order": "none"}, "notes_on_the_results": {"notes": ["Every transition is moved up by 0.86 eV, which makes the least direct gap 5.39 eV, as in HSE06. The band gap in HSE06 is 5.26 eV, and without phonons nothing is absorbed between the two.", "The transition across r²SCAN's least direct gap, at the zone-boundary point k = (0.5, 0, 0.5), is allowed: its Kane energy 2|p|²/m is 1.75 eV, as a mean over polarisations (2.6 across c and 0.01 along c).", "Some polarisation reaches 1 per μm at 5.39 eV, and at 5.90 eV all of them do, a spread of 0.51 eV. By axis, it is first reached at 5.39 eV across c and 5.90 eV along c.", "Up to 12 eV, the mean ε₂, smoothed by 0.1 eV, has peaks of 2.2 at 6.5 eV, 3.1 at 7.4 eV and 2.2 at 9.4 eV.", "Spin–orbit coupling, which is left out, narrows the least direct gap by 0.23 eV, and may move the onsets by as much."]}, "run_times": {"this_property": ["HSE06 single point with band energies (7 atoms, 75 k-points, bands at 5 k-points): 20 s on 16 vCPUs (Intel Xeon).", "r²SCAN single point with independent-particle optics (7 atoms, 147 k-points, 62 bands, k·p interpolation between the k-points): 34 s on 4 vCPUs (Intel Xeon).", "r²SCAN single point with independent-particle optics (7 atoms, 147 k-points, 1 k-point for the optics, 17 empty bands): 14 s on 4 vCPUs (Intel Xeon).", "Together these used 8.5 vCPU-minutes."]}}